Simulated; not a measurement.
{"formula": "PtS2", "space_group": "P6_3mc", "property": "Pockels effect", "method": {"name": "r²SCAN perturbation theory for χ⁽²⁾, the Raman tensors and the Born charges, and r²SCAN+rVV10 finite displacements for the vibrations at Γ, in a clamped cell at 0 K and at low optical frequency", "program": "The DFT code, with our own scripts for combining those by Veithen, Gonze and Ghosez's formula", "known_error": "In our tests on three crystals whose gaps in r²SCAN are under 1.5 eV, CdSe's r was 0.9 times the measured one, GaAs's 1.4 times, and CuCl's had the wrong sign."}, "notes": ["r is in Voigt's notation, with x along a and z along c. Symmetry gives the entries that aren't listed, and all change sign in the inverted crystal.", "Each largest value is over all polarisations of the light and directions of the field. The field's sense, which isn't given, is the one that makes r positive, and its parts' signs follow that.", "A field E changes the refractive index n by −n³rE/2.", "The values leave out spin–orbit coupling."], "caution": "The crystal's structure or ground state is in some doubt; see the notes after the results.", "structure": {"cell": {"a": 3.538, "c": 10.69}, "sites": [["Pt", "2b", "1/3", "2/3", 0], ["S", "2a", 0, 0, 0.1159], ["S", "2b", "1/3", "2/3", 0.3845]], "relaxed_in": "r²SCAN+rVV10", "starting_structure": "a calculated one from the Open Quantum Materials Database"}, "values": {"largest_r_pm_per_V": 5.17, "largest_n3r_pm_per_V": 108, "largest_n3r_over_the_permittivity_along_the_field_pm_per_V": 14.2, "of_the_largest_r": {"light_polarised": "along c", "field": "along c", "electrons_part_pm_per_V": 4.89, "ions_part_pm_per_V": 0.29, "clamped_permittivity_along_the_field": 7.52, "vibrations_that_give_most": [{"frequency_cm-1": 346, "part_pm_per_V": 0.3, "kinetic_energy": "100% on S"}]}, "of_the_largest_n3r": {"light_polarised": "at θ = 30° from z, at any φ", "field": "at θ = 19° from z and at the light's φ", "refractive_index": 2.926, "r_pm_per_V": 4.32, "electrons_part_pm_per_V": 4.1, "ions_part_pm_per_V": 0.22, "vibrations_that_give_most": [{"frequency_cm-1": 346, "part_pm_per_V": 0.22, "kinetic_energy": "100% on S"}, {"frequency_cm-1": 302, "part_pm_per_V": 0.16, "kinetic_energy": "99% on S"}]}, "r_pm_per_V": {"r33": 5.17, "r51": 1.59, "r13": 0.82}, "electrons_parts_pm_per_V": {"r33": 4.89, "r51": 1.55, "r13": 0.78}, "ions_parts_pm_per_V": {"r33": 0.29, "r51": 0.04, "r13": 0.04}, "refractive_indices_for_light_polarised": {"across c": 3.865, "along c": 2.741}}, "ground_state": {"method": "r²SCAN+rVV10", "program": "dft", "energy_above_hull_meV_per_atom": 0, "magnetic_order": "none"}, "notes_on_the_results": {"notes": ["The electrons' response keeps r²SCAN's own gap, which is about 1.2 eV on its k-mesh, though a mesh can miss the band edges. The cell is clamped, as above its acoustic resonances, so the part that a piezoelectric strain adds is left out.", "The ratio of n³r to the clamped permittivity along the field is largest for about the same light and field as r.", "The remaining notes are on the crystal's structure and ground state.", "At its size, the gap in r²SCAN+rVV10 is typically 20 to 40% too narrow, by our tests, and can be under half the real one."]}, "run_times": {"this_property": ["r²SCAN DFPT Raman tensors and χ⁽²⁾ with their ground state (6 atoms, 147 k-points, 576-point k-mesh for the density and further k-points of its own for the field's response): 48 s on 16 vCPUs (Intel Xeon).", "r²SCAN+rVV10 finite-difference Γ-point phonons with their ground state (6 atoms, 243 k-points): 29 s on 16 vCPUs (Intel Xeon).", "r²SCAN DFPT permittivity and Born charges with their ground state (6 atoms, 243 k-points, further k-points of its own for the field's response): 25 s on 4 vCPUs (Intel Xeon).", "Together these used 22 vCPU-minutes."]}}